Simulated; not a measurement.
{"formula": "RbYMgTe3", "space_group": "Cmcm", "property": "refractive index and optical absorption", "method": {"name": "r²SCAN+rVV10 by independent particles, moved to HSE06's gap, without excitons, local fields, phonons or spin–orbit coupling", "program": "dft", "known_error": "In our tests on 54 crystals with direct gaps over 1.2 eV, it missed the refractive index measured below the gap by 3% on average, while Abbe numbers were about a quarter too high, and absorption near the edge was often only half the measured."}, "notes": ["If p, d or f levels of Te form a band edge, spin–orbit coupling mixes them, which can brighten a weak or forbidden transition, though not one that parity forbids, and can shrink the spread between polarisations.", "The onsets share the error of HSE06's gap. In our tests on 150 semiconductors to which it gave 1 to 4 eV, HSE06 missed the measured gap by 0.3 eV on average, and was up to about 1 eV too narrow in ionic ones.", "Coordinates of k are in the reciprocal axes of the conventional cell.", "The remaining notes are on the crystal's structure and ground state.", "The gap in r²SCAN+rVV10 is typically 20 to 30% too narrow, by our tests.", "With spin–orbit coupling a gap in r²SCAN+rVV10 is usually too narrow, so it needn't be nearer the real one than the gap without."], "caution": "Some of these results are doubtful; see the notes after them.", "values": {"refractive_index_at_long_wavelengths": 2.42, "electronic_permittivity": 5.87, "refractive_index_at_589_nm": 2.66, "refractive_index_at_589_nm_by_polarisation": {"along a": 2.77, "along b": 2.53, "along c": 2.69}, "birefringence_at_long_wavelengths": 0.125, "birefringence_at_589_nm": 0.234, "abbe_number": null, "onset_of_direct_absorption_at_1_per_μm_eV": 2.55, "onset_above_band_gap_eV": 0.16, "onset_of_direct_absorption_at_10_per_μm_eV": 3.03, "direct_absorption_at_589_nm_per_μm": 0, "efficiency_of_an_ideal_solar_cell_0.5_μm_thick_by_direct_absorption_percent": 10.8}, "structure": {"cell": {"a": 4.492, "b": 15.985, "c": 11.787}, "sites": [["Rb", "4c", 0, 0.2526, 0.25], ["Y", "4a", 0, 0, 0], ["Mg", "4c", 0, 0.5376, 0.25], ["Te", "4c", 0, 0.933, 0.25], ["Te", "8f", 0, 0.3713, 0.5525]], "relaxed_in": "r²SCAN+rVV10", "starting_structure": "a calculated one from the Alexandria database"}, "ground_state": {"method": "r²SCAN+rVV10", "program": "dft", "energy_above_hull_meV_per_atom": 9, "magnetic_order": "none"}, "notes_on_the_results": {"notes": ["Every transition is moved up by 0.37 eV, which makes the least direct gap 2.48 eV, as in HSE06. The band gap in HSE06 is 2.39 eV, and without phonons nothing is absorbed between the two.", "The transition across r²SCAN+rVV10's least direct gap, at the zone-boundary point k = (0, 1, 0), is weak: its Kane energy 2|p|²/m is 0.03 eV, as a mean over polarisations (0.00 along a, 0.00 along b and 0.08 along c). The first transition at that point whose mean Kane energy is 1 eV or more lies 0.06 eV higher.", "Some polarisation reaches 1 per μm at 2.53 eV, and at 2.96 eV all of them do, a spread of 0.43 eV. By axis, it is first reached at 2.53 eV along a, 2.76 eV along b and 2.96 eV along c.", "Up to 9 eV, the mean ε₂, smoothed by 0.1 eV, has peaks of 8.2 at 3.7 eV, 9.0 at 5.5 eV and 9.4 at 6.2 eV.", "The mean index rises by 0.3530 from 656 to 486 nm, for an Abbe number of 4.7, which doesn't count, since the crystal absorbs at or near those wavelengths.", "Sunlight (AM1.5G) offers 7.7 mA/cm² above the band gap of 2.39 eV, of which a film 500 nm thick on a mirror, with no reflection at its front, absorbs 5.7 by direct transitions. With only the radiative loss of a perfect absorber with that gap, a film's efficiency would be 10.8%.", "Spin–orbit coupling, which is left out, narrows the least direct gap by 0.26 eV, and may move the onsets by as much."]}, "run_times": {"this_property": ["HSE06 single point with band energies (12 atoms, 24 k-points, bands at 3 k-points): 45 s on 16 vCPUs (Intel Xeon).", "r²SCAN+rVV10 single point with independent-particle optics (12 atoms, 40 k-points, 20-point k-mesh for the optics, 161 bands, k·p interpolation between the k-points): 1.8 min on 4 vCPUs (Intel Xeon).", "r²SCAN+rVV10 single point with independent-particle optics (12 atoms, 40 k-points, 1 k-point for the optics, 35 empty bands): 43 s on 4 vCPUs (Intel Xeon).", "Together these used 22 vCPU-minutes."]}}